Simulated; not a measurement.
{"formula": "FrIrTeO6", "space_group": "Imma", "property": "magnetic ground state among collinear orders", "method": {"name": "r²SCAN", "program": "The DFT code, and the DFT code for spin–orbit coupling, in r²SCAN's locally collinear form", "known_error": "On insulators without a U in our tests, it told rightly whether a magnet has a net moment or is an antiferromagnet in 124 of 135, missed measured ordered moments by 0.4 μB on average, and gave an order to 9 of 22 that really have none."}, "notes": ["The moments are spins alone, and a site's is that within a sphere whose radius is about 0.4 of its atom's shortest bond. That holds only a third to three quarters of a 4d or 5d ion's spin.", "A label such as O3 counts that element's sites, in the structure's order.", "The values with spin–orbit coupling rest on a further run, with no atom moved and the spins started along c. All the others leave it out.", "Nearly all the compounds of Fr from which the hull is built are copies of like elements' compounds, so a missing competing phase is likelier than usual.", "The magnetic orders were compared without spin–orbit coupling, which is strong on Ir, and can change which is lowest."], "caution": "Some of these results are doubtful; see the notes after them.", "values": {"magnetic_order": "antiferromagnetic", "kind_of_order_is_decided_in_this_method": true, "net_moment_μB_per_formula_unit": 0.0, "site_moments_μB": {"Ir": [0.66, -0.66], "O3": [0.07, -0.07]}, "with_spin_orbit": {"sizes_of_spin_moments_μB": {"Ir": 0.58}}, "without_it_on_the_same_k_points": {"sizes_of_spin_moments_μB": {"Ir": 0.67}}, "list_of_orders": [{"order": "the ground state's order (spins opposed in all of the Ir–Ir pairs at 3.58 Å, half at 6.26 Å and all at 7.29 Å)", "energy_meV_per_magnetic_atom": -34}, {"order": "spins opposed in all of the Ir–Ir pairs at 3.58 Å, none at 6.26 Å and none at 7.29 Å", "energy_meV_per_magnetic_atom": -34}, {"order": "spins opposed in all of the Ir–Ir pairs at 3.58 Å, all at 6.26 Å and none at 7.29 Å", "energy_meV_per_magnetic_atom": -32}, {"order": "spins opposed in half of the Ir–Ir pairs at 3.58 Å, half at 6.26 Å and all at 7.29 Å", "energy_meV_per_magnetic_atom": -11.2}, {"order": "parallel spins", "energy_meV_per_magnetic_atom": 0}]}, "structure": {"cell": {"a": 7.15, "b": 7.293, "c": 10.173}, "sites": [["Fr", "4e", 0, 0.25, 0.6234], ["Ir", "4c", 0.25, 0.25, 0.25], ["Te", "4a", 0, 0, 0], ["O", "4e", 0, 0.25, 0.3149], ["O", "4e", 0, 0.25, 0.9315], ["O", "16j", 0.1964, 0.0505, 0.1244]], "relaxed_in": "r²SCAN", "starting_structure": "a guess, made by putting other elements into another crystal's structure, with its cell estimated from like compounds, by learned potentials and a fit to DFT's volumes"}, "ground_state": {"method": "r²SCAN", "program": "The DFT code, and the DFT code for spin–orbit coupling, in r²SCAN's locally collinear form", "energy_above_hull_meV_per_atom": 0}, "notes_on_the_results": {"notes": ["By their coarse meshes of k-points, the list's energies can be several meV off.", "Spins are opposed in all of the Ir–Ir pairs at 3.58 Å.", "This is the lowest state found from nine collinear starts. The list's distances and energies, per Ir, are from rougher runs with fewer k-points, on the structure relaxed from parallel spins. With the two compared states relaxed and with the full k-points, this state lies 35 meV per Ir below parallel spins. The list leaves out further states, from −7.2 up.", "Without a U, the gap in r²SCAN of a compound with moments on an open d shell can be several times too narrow.", "By the formula's charges, its Ir has four 5d electrons, and in an octahedron spin–orbit coupling usually leaves such an ion with no moment (J = 0). So the real crystal may well have no moments on Ir, and no order of them. In our tests K₂OsBr₆ and Ba₂YIrO₆ kept their moments even with the coupling, though both are really non-magnetic (Warzanowski et al., doi:10.1103/PhysRevB.108.125120, 2023; and Hammerath et al., arXiv:1707.06027, 2017).", "The two runs' gaps are 0.14 eV with the coupling and 0.18 eV without it. The gap with the coupling is given as it stands, so its difference from the ground state's own gap includes the change of PAW data.", "With spin–orbit coupling, Ir's spin density can point many ways within each atom, and r²SCAN has no unique form for that. The run with it takes the locally collinear form, which follows the spin's direction at each point. The gap and Ir's spin can depend strongly on that choice, and on the code. The projected form, which is the DFT code's default and takes only the spin along one axis, tends to give narrower gaps, and the multicollinear form wider ones. None is known to be the most accurate.", "The integral of the spin density's size, whatever its direction, is 1.31 μB per formula unit with the coupling and 1.42 without it."]}}